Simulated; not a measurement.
{"formula": "Ba3SnP3", "space_group": "P2_1/c", "property": "dielectric response", "method": {"name": "r²SCAN perturbation theory for the field, and r²SCAN+rVV10 finite displacements for the vibrations, at 0 K", "program": "dft", "known_error": "In our tests against measurements, in r²SCAN, electronic permittivities of main-group and closed-shell compounds were typically 4% too high (65 crystals), and static ones from 20 to 40 were 16% off (20, mostly measured at room temperature)."}, "notes": ["In our tests on crystals that have gaps under 1.5 eV and no Pb or Bi, the electronic permittivity was up to 40% off.", "The indices and the reflectance, at normal incidence, hold well below the gap and above the vibrations, and the polarisability is by Clausius and Mossotti's relation. A single permittivity is a mean over directions, and the single index and the reflectance follow from the mean electronic permittivity. The principal indices are listed lowest first, and the birefringence is their spread.", "Tensors have x along a and y in the plane of a and b, and a Born tensor is that of the atom at its site's listed position, with a row for each direction of the field. An element's sites are numbered in the structure's order.", "The listed frequencies are harmonic, at Γ and transverse, with each degenerate set given once. Stability away from Γ wasn't calculated.", "The values leave out spin–orbit coupling."], "caution": "Some of these results are doubtful; see the notes after them.", "structure": {"cell": {"a": 8.819, "b": 12.697, "c": 8.625, "beta": 114.23}, "sites": [["Ba", "4e", 0.0001, 0.1648, 0.0088], ["Ba", "4e", 0.2321, 0.5696, 0.2016], ["Ba", "4e", 0.4396, 0.2053, 0.821], ["Sn", "4e", 0.3354, 0.5062, 0.8616], ["P", "4e", 0.1664, 0.1322, 0.433], ["P", "4e", 0.2574, 0.6972, 0.8749], ["P", "4e", 0.3407, 0.0314, 0.0806]], "relaxed_in": "r²SCAN+rVV10", "starting_structure": "a calculated one from the Materials Project"}, "values": {"static_permittivity": 25.4, "electronic_permittivity": 9.24, "ionic_permittivity": 16.1, "refractive_index": 3.04, "principal_refractive_indices": [3.007, 3.031, 3.08], "birefringence": 0.073, "reflectance_below_the_gap": 0.255, "electronic_polarisability_Å3_per_formula_unit": 38.5, "static_permittivity_tensor": [[27.6, 0, -1.4], [0, 27.5, 0], [-1.4, 0, 21.0]], "electronic_permittivity_tensor": [[9.26, 0, 0.22], [0, 9.19, 0], [0.22, 0, 9.27]], "born_charges_e": [{"site": "Ba1", "mean": 2.86, "tensor": [[3.12, 0.32, 0.62], [-0.03, 2.69, -0.11], [0.81, -0.33, 2.76]]}, {"site": "Ba2", "mean": 2.88, "tensor": [[3.05, -0.32, -0.2], [-0.35, 2.49, 0.46], [-0.32, 0.07, 3.1]]}, {"site": "Ba3", "mean": 2.6, "tensor": [[2.09, -0.19, -0.25], [-0.15, 2.99, 0.57], [-0.26, 0.19, 2.73]]}, {"site": "Sn", "mean": 1.97, "tensor": [[1.53, 0.01, -0.42], [0.19, 2.5, -0.05], [-0.17, 0, 1.87]]}, {"site": "P1", "mean": -3.56, "tensor": [[-4.07, 1.18, 0.08], [0.96, -3.5, -0.08], [-0.21, 0.05, -3.09]]}, {"site": "P2", "mean": -3.49, "tensor": [[-3.0, 1.14, -0.08], [0.4, -4.23, 0.19], [-0.04, 0.61, -3.24]]}, {"site": "P3", "mean": -3.26, "tensor": [[-2.72, -0.22, 0.26], [-0.15, -2.95, 0.05], [0.19, 0.33, -4.12]]}], "infrared_active_frequencies_cm-1": [43, 43, 48, 50, 53, 61, 62, 65, 66, 67, 77, 81, 84, 87, 93, 98, 100, 101, 105, 115, 115, 124, 126, 143, 147, 153, 160, 162, 175, 184, 188, 219, 224, 281, 293, 298, 312, 315, 319], "permittivity_that_each_adds": [1.09, 0.63, 1.13, 0.08, 0.18, 0.09, 0.03, 0.29, 0.53, 0.88, 0.11, 0.53, 0.04, 0.07, 0.91, 0.1, 0.59, 1.76, 0.04, 0.69, 0.03, 0.03, 0.32, 0.63, 0.18, 0.96, 0.38, 0.14, 1.55, 0.19, 0.09, 0.4, 0.03, 0.33, 0.63, 0.03, 0.34, 0.01, 0.06], "other_optical_frequencies_cm-1": [37, 41, 45, 50, 57, 58, 63, 70, 72, 72, 76, 79, 79, 85, 87, 88, 96, 97, 106, 111, 119, 123, 131, 136, 140, 147, 153, 155, 164, 165, 177, 180, 186, 196, 227, 231, 292, 303, 306, 318, 332, 332], "highest_polar_longitudinal_frequency_cm-1": 339}, "ground_state": {"method": "r²SCAN+rVV10", "program": "dft", "energy_above_hull_meV_per_atom": 0, "magnetic_order": "none"}, "notes_on_the_results": {"notes": ["The least direct gap is only 1.04 eV in r²SCAN+rVV10, whose gaps are usually too narrow, so the electronic permittivity and the figures that grow with it may be too large. In our tests r²SCAN's ε∞ was 7% above measurement in GaAs, but 29% in Cu₂O, whose band edge has d states.", "Of the 16.1 that the ions add to the mean permittivity, 1.76 comes from the vibration at 101 cm⁻¹ (kinetic energy 50% Ba, 38% P and 12% Sn) and 1.55 from that at 175 cm⁻¹ (90% P). The lowest vibration that adds 0.1 or more is at 43 cm⁻¹ (94% Ba), and adds 1.09. The polar vibrations' mean frequency, weighted by what each adds and taken over inverse squares, is 78 cm⁻¹.", "The lowest optical vibration's kinetic energy is 97% Ba, and the highest one's 89% P and 11% Sn.", "The structure's symmetry forbids piezoelectricity.", "The remaining notes are on the crystal's structure and ground state.", "At its size, the gap in r²SCAN+rVV10 is typically 20 to 40% too narrow, by our tests, and can be under half the real one."]}, "run_times": {"this_property": ["r²SCAN+rVV10 finite-difference Γ-point phonons with their ground state (28 atoms, 32 k-points): 7.0 min on 16 vCPUs (AMD EPYC).", "r²SCAN DFPT permittivity and Born charges with their ground state (28 atoms, 32 k-points, further k-points of its own for the field's response): 4.8 min on 16 vCPUs (AMD EPYC).", "Together these used 3.2 vCPU-hours."]}}